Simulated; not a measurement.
{"formula": "CaGa2", "space_group": "P6/mmm", "property": "electric field gradients and quadrupole couplings", "method": {"name": "r²SCAN", "program": "dft", "known_error": "In our tests on 74 crystals, 83 quadrupole couplings of various elements lay typically 10% from the measured ones, and within 25% four times in five, though small ones can be far off."}, "notes": ["The gradients are for atoms at rest. Vzz is the tensor's principal value of largest size. A coupling is the size of eQVzz/h, for the isotope's tabulated quadrupole moment Q (Stone, IAEA, INDC(NDS)-0833, 2021).", "The remaining notes are on the crystal's structure and ground state.", "A real form can lie above another if it is made at high pressure or temperature. DFT can also misrank two forms, as r²SCAN puts rutile above anatase, and hcp Co above bcc."], "caution": "Some of these results are doubtful; see the notes after them.", "structure": {"cell": {"a": 4.243, "c": 4.391}, "sites": [["Ca", "1a", 0, 0, 0], ["Ga", "2d", "1/3", "2/3", 0.5]], "relaxed_in": "r²SCAN", "starting_structure": "a calculated one from the Materials Project"}, "values": {"sites": {"Ca": {"Vzz_1e21_V_per_m2": 0.1, "asymmetry": 0.0, "isotope": "43Ca", "quadrupole_coupling_size_MHz": 0.097, "highest_NQR_line_MHz": 0.021}, "Ga": {"Vzz_1e21_V_per_m2": 5.34, "asymmetry": 0.0, "Vzz_axis": "along c", "isotope": "69Ga", "quadrupole_coupling_size_MHz": 22.1, "highest_NQR_line_MHz": 11.0}}}, "measured": ["Measured on CaGa2 (P63/mmc): quadrupole coupling 18.3 MHz (for Ga, for ⁶⁹Ga, by nuclear magnetic resonance, on a powder)."], "ground_state": {"method": "r²SCAN", "program": "dft", "energy_above_hull_meV_per_atom": 20, "magnetic_order": "none"}, "notes_on_the_results": {"notes": ["By Löwdin's projections, Ga's p orbital along the axis of Vzz holds 0.84 electrons, and the two across it 0.80 each on average. These counts move charge from anions to cations, so they compare only between sites with like neighbours, and to about 0.03 electron. In our tests an imbalance of under 0.2 electron followed the gradient poorly.", "At Ca, a coarser mesh of k-points may change the gradient by up to a quarter, or by 0.04 × 10²¹ V/m² where it is small.", "The remaining notes are on the crystal's structure and ground state.", "The crystal lies 20 meV per atom above another structure of this formula, one from the Materials Project in space group P6_3/mmc."]}, "run_times": {"this_property": ["r²SCAN single point with electric field gradients (3 atoms, 26×26×26 k-mesh): 11 s on 16 vCPUs (AMD EPYC).", "r²SCAN single point with electric field gradients (3 atoms, 19×19×19 k-mesh): 13 s on 4 vCPUs (AMD EPYC).", "r²SCAN single point (3 atoms, 3,840 k-points): 12 s on 4 vCPUs (AMD EPYC).", "Together these used 4.6 vCPU-minutes."]}}